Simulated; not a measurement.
{"formula": "ZrCoGa5", "space_group": "P4/mmm", "property": "electric field gradients and quadrupole couplings", "method": {"name": "r²SCAN", "program": "dft", "known_error": "In our tests on 74 crystals, 83 quadrupole couplings of various elements lay typically 10% from the measured ones, and within 25% four times in five, though small ones can be far off."}, "notes": ["The gradients are for atoms at rest. Vzz is the tensor's principal value of largest size. A coupling is the size of eQVzz/h, for the isotope's tabulated quadrupole moment Q (Stone, IAEA, INDC(NDS)-0833, 2021). A site's number counts its element's sites in the structure's order."], "caution": "Some of these results are doubtful; see the notes after them.", "structure": {"cell": {"a": 4.094, "c": 6.609}, "sites": [["Zr", "1a", 0, 0, 0], ["Co", "1b", 0, 0, 0.5], ["Ga", "1c", 0.5, 0.5, 0], ["Ga", "4i", 0, 0.5, 0.3061]], "relaxed_in": "r²SCAN", "starting_structure": "a calculated one from the Materials Project"}, "values": {"sites": {"Zr": {"Vzz_1e21_V_per_m2": -2.55, "asymmetry": 0.0, "isotope": "91Zr", "quadrupole_coupling_size_MHz": 10.9, "highest_NQR_line_MHz": 3.26}, "Co": {"Vzz_1e21_V_per_m2": 0.4, "asymmetry": 0.0, "isotope": "59Co", "quadrupole_coupling_size_MHz": 4.07, "highest_NQR_line_MHz": 0.872}, "Ga1": {"Vzz_1e21_V_per_m2": 5.93, "asymmetry": 0.0, "Vzz_axis": "along c", "isotope": "69Ga", "quadrupole_coupling_size_MHz": 24.5, "highest_NQR_line_MHz": 12.3}, "Ga2": {"Vzz_1e21_V_per_m2": 12.7, "asymmetry": 0.49, "Vzz_axis": "at right angles to c", "isotope": "69Ga", "quadrupole_coupling_size_MHz": 52.5, "highest_NQR_line_MHz": 27.3}}}, "ground_state": {"method": "r²SCAN", "program": "dft", "energy_above_hull_meV_per_atom": 0, "magnetic_order": "none"}, "notes_on_the_results": {"notes": ["By Löwdin's projections, Ga1's p orbital along the axis of Vzz holds 0.65 electrons, and the two across it 0.76 each on average; Ga2's p orbital along the axis of Vzz holds 0.55 electrons, and the two across it 0.79 each on average. These counts move charge from anions to cations, so they compare only between sites with like neighbours, and to about 0.03 electron. In our tests such counts followed large changes of a gradient, but not always those of about 10%.", "At Zr and Co, a coarser mesh of k-points may change the gradient by up to a quarter, or by 0.04 × 10²¹ V/m² where it is small."]}, "run_times": {"this_property": ["r²SCAN single point with electric field gradients (7 atoms, 3,528 k-points): 14 s on 16 vCPUs (AMD EPYC).", "r²SCAN single point with electric field gradients (7 atoms, 1,690 k-points): 18 s on 4 vCPUs (AMD EPYC).", "r²SCAN single point (7 atoms, 810 k-points): 20 s on 4 vCPUs (AMD EPYC).", "Together these used 6.3 vCPU-minutes."]}}